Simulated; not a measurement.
{"formula": "MnAu2(CN)8·8H2O", "space_group": "P-1", "property": "refractive index and optical absorption", "method": {"name": "r²SCAN+rVV10 by independent particles, moved to HSE06's gap, without excitons, local fields, phonons or spin–orbit coupling", "program": "dft", "known_error": "We have no test on magnets, and in our tests on 54 other crystals with direct gaps over 1.2 eV, it missed the refractive index measured below the gap by 3% on average."}, "notes": ["The onsets share the error of HSE06's gap. In our tests on eight chalcogenides of divalent manganese, HSE06 missed the measured gap by 0.3 eV on average, and was about 1 eV too narrow in the one oxide.", "Coordinates of k are in the reciprocal axes of the conventional cell.", "The remaining notes are on the crystal's structure and ground state.", "Without a U, the gap in r²SCAN+rVV10 of a compound with moments on an open d shell can be several times too narrow.", "r²SCAN+rVV10 can choose the wrong magnetic order, or give one to a crystal that really has none."], "caution": "Some of these results are doubtful; see the notes after them.", "structure": {"cell": {"a": 6.407, "b": 8.312, "c": 10.249, "alpha": 93.72, "beta": 104.51, "gamma": 99.55}, "sites": [["Mn", "1a", 0, 0, 0], ["Au", "1f", 0.5, 0, 0.5], ["Au", "1g", 0, 0.5, 0.5], ["C", "2i", -0.0062, 0.5752, 0.3187], ["C", "2i", 0.0985, 0.7299, 0.5891], ["C", "2i", 0.3273, 0.0077, 0.3102], ["C", "2i", 0.4518, 0.2236, 0.5525], ["O", "2i", 0.0182, 0.2654, 0.0304], ["O", "2i", 0.267, 0.0325, 0.9073], ["O", "2i", 0.4015, 0.4519, 0.163], ["O", "2i", 0.4116, 0.7017, 1.0005], ["N", "2i", -0.0156, 0.6155, 0.2121], ["N", "2i", 0.1561, 0.8627, 0.6422], ["N", "2i", 0.2313, 0.0128, 0.1997], ["N", "2i", 0.427, 0.3536, 0.5842], ["H", "2i", 0.0207, 0.3113, 0.9441], ["H", "2i", 0.1479, 0.3315, 0.0973], ["H", "2i", 0.2436, 0.9958, 0.8118], ["H", "2i", 0.2618, 0.7226, 0.9729], ["H", "2i", 0.3928, 0.1251, 0.9355], ["H", "2i", 0.4058, 0.6181, 0.0641], ["H", "2i", 0.473, 0.497, 0.2566], ["H", "2i", 0.4997, 0.3931, 0.1265]], "relaxed_in": "r²SCAN+rVV10", "starting_structure": "a calculated one from the Materials Cloud three-dimensional crystals database, as copied in the data set Massive Atomic Diversity"}, "values": {"refractive_index_at_long_wavelengths": 1.61, "electronic_permittivity": 2.58, "refractive_index_at_589_nm": 1.63, "refractive_index_at_589_nm_by_polarisation": {"at 12° from a": 1.49, "at 10° from b": 1.66, "at 26° from c": 1.72}, "birefringence_at_long_wavelengths": 0.21, "birefringence_at_589_nm": 0.228, "abbe_number": 37, "onset_of_direct_absorption_at_1_per_μm_eV": 3.64, "onset_above_band_gap_eV": 0.07, "onset_of_direct_absorption_at_10_per_μm_eV": 3.95, "direct_absorption_at_589_nm_per_μm": 0, "efficiency_of_an_ideal_solar_cell_0.5_μm_thick_by_direct_absorption_percent": 0.7}, "ground_state": {"method": "r²SCAN+rVV10", "program": "dft", "energy_above_hull_meV_per_atom": 299, "magnetic_order": "ferromagnetic", "kind_of_order_is_decided_in_this_method": false}, "notes_on_the_results": {"notes": ["Every transition is moved up by 1.84 eV, which makes the least direct gap 3.59 eV, as in HSE06. That is also its band gap, to within 0.02 eV.", "The transition across r²SCAN+rVV10's least direct gap, at the zone-boundary point k = (0.5, 0, 0), is weak: its Kane energy 2|p|²/m is 0.10 eV, as a mean over polarisations. No transition at that point up to 3.0 eV higher has a mean Kane energy of 1 eV.", "Some polarisation reaches 1 per μm at 3.59 eV, but from 4.69 to 5.40 eV none does, and only at 6.84 eV do they all. The first polarisation lies at 29° from c and the last at 53° from a, 74° apart. In between, the strongest absorption falls back to 0.04 per μm, at 4.95 eV.", "Up to 11 eV, the mean ε₂, smoothed by 0.1 eV, has peaks of 0.49 at 3.9 eV, 3.8 at 7.9 eV and 4.6 at 10.1 eV.", "The shift exceeds the gap that it corrects, so the strength of the absorption near the edge is uncertain. Where that absorption is strong, the index is uncertain too, even at long wavelengths. In a magnet one shift for all transitions is crude, and those within an ion's own shell, which colour many such crystals, are missing. Local fields would lower the index and the absorption most for light polarised perpendicular to its chains. If p, d or f levels of Au form a band edge, spin–orbit coupling mixes them, which can brighten a weak or forbidden transition, though not one that parity forbids, and can shrink the spread between polarisations.", "A weaker band lies below the main absorption, and the onset at 1 per μm may be either's.", "The remaining notes are on the crystal's structure and ground state.", "The magnetic order is undecided, since the lowest states are too close to rank with confidence."]}, "run_times": {"this_property": ["HSE06 single point with band energies (43 atoms, 18 k-points, bands at 7 k-points, spin-polarised): 51 s on 32 vCPUs (AMD EPYC).", "r²SCAN+rVV10 single point with independent-particle optics (43 atoms, 96 k-points, 219 bands, k·p interpolation between the k-points, spin-polarised): 3.4 min on 16 vCPUs (AMD EPYC).", "r²SCAN+rVV10 single point with independent-particle optics (43 atoms, 96 k-points, 1 k-point for the optics, 64 empty bands, spin-polarised): 1.9 min on 16 vCPUs (AMD EPYC).", "Together these used 1.9 vCPU-hours."]}}